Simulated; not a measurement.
{"formula": "La2ZnCrO6", "space_group": "P-1", "property": "electronic permittivity and Born charges", "method": {"name": "HSE06 perturbation theory, with the ions held, on the structure from r²SCAN+U (U = 1 eV on Cr), in its magnetic order", "program": "dft", "known_error": "In our tests of HSE06 on 15 magnetic insulators, beside four in which it gave no value or didn't finish, the electronic permittivity was typically 6% from the measured one, and no crystal's mean error was much over 10%, except in two compounds of Eu, whose values were 20 and 51% too high."}, "notes": ["The indices and the reflectance, at normal incidence, hold well below the gap and above the vibrations, and the polarisability is by Clausius and Mossotti's relation. A single permittivity is a mean over directions, and the single index and the reflectance follow from the mean electronic permittivity. The principal indices are listed lowest first, and the birefringence is their spread.", "Tensors have x along a and y in the plane of a and b, and a Born tensor is that of the atom at its site's listed position, with a row for each direction of the field. An element's sites are numbered in the structure's order.", "The structure's stability wasn't tested in HSE06.", "The remaining notes are on the crystal's structure and ground state.", "r²SCAN+U can choose the wrong magnetic order, or give one to a crystal that really has none.", "With a U, an order of the d orbitals can distort a crystal far more than it really does."], "caution": "Some of these results are doubtful; see the notes after them.", "values": {"electronic_permittivity": 5.17, "refractive_index": 2.27, "principal_refractive_indices": [2.208, 2.291, 2.324], "birefringence": 0.116, "reflectance_below_the_gap": 0.152, "electronic_polarisability_Å3_per_formula_unit": 16.6, "electronic_permittivity_tensor": [[5.29, 0.06, -0.04], [0.06, 5.32, -0.12], [-0.04, -0.12, 4.91]], "born_charges_e": [{"site": "La", "mean": 4.27, "tensor": [[4.19, 0.05, -0.08], [0.34, 4.26, -0.24], [-0.21, -0.02, 4.37]]}, {"site": "Zn", "mean": 2.85, "tensor": [[2.86, 0.16, -0.07], [-0.16, 2.97, 0.02], [0.06, -0.17, 2.73]]}, {"site": "Cr", "mean": 4.89, "tensor": [[5.55, 0.19, -0.1], [-0.26, 5.38, -0.17], [0.05, -0.37, 3.75]]}, {"site": "O1", "mean": -2.77, "tensor": [[-3.45, -0.71, 0.07], [-0.68, -2.62, 0.01], [0, 0.06, -2.24]]}, {"site": "O2", "mean": -2.59, "tensor": [[-2.27, -0.11, 0.18], [-0.05, -2.36, -0.23], [0.18, -0.24, -3.13]]}, {"site": "O3", "mean": -2.78, "tensor": [[-2.68, 0.59, -0.09], [0.6, -3.45, 0.53], [-0.04, 0.47, -2.23]]}]}, "structure": {"cell": {"a": 5.457, "b": 5.508, "c": 5.512, "alpha": 60.28, "beta": 60.83, "gamma": 89.87}, "sites": [["La", "2i", 0.2424, 0.7419, 0.5067], ["Zn", "1a", 0, 0, 0], ["Cr", "1e", 0.5, 0.5, 0], ["O", "2i", 0.2102, 0.3031, 0.0087], ["O", "2i", 0.2218, 0.306, 0.4876], ["O", "2i", 0.3421, 0.817, 0.9246]], "relaxed_in": "r²SCAN+U (U = 1 eV on Cr)", "starting_structure": "a calculated one from the Alexandria database"}, "ground_state": {"method": "r²SCAN+U", "program": "dft", "energy_above_hull_meV_per_atom": 21, "magnetic_order": "antiferromagnetic", "kind_of_order_is_decided_in_this_method": false}, "notes_on_the_results": {"notes": ["Where the gap without exact exchange is narrow or closed, as it is here, HSE06's electronic permittivity can be far off.", "The remaining notes are on the crystal's structure and ground state.", "The crystal's relaxation began in space group R-3 with 10 atoms in the primitive cell, and didn't keep that symmetry.", "The magnetic order is undecided, since the lowest states are too close to rank with confidence.", "The gap depends on the order: in r²SCAN+U and on the same k-points, another state, with a net moment of 2.0 μB per formula unit, has a gap that is 0.21 eV narrower.", "In our tests on oxides of tetravalent or pentavalent Cr, so narrow a gap in r²SCAN with a U was typically a quarter of HSE06's. So it may be several times too narrow, though the only one that we could set against measurement was too wide."]}, "run_times": {"this_property": ["HSE06 single point (20 atoms, 32 k-points, spin-polarised): 12 min on 16 vCPUs (Intel Xeon).", "HSE06 DFPT permittivity and Born charges with their ground state (20 atoms, 32 k-points, further k-points of its own for the field's response, spin-polarised): 17 min on 32 vCPUs (Intel Xeon).", "Together these used 12 vCPU-hours."]}}